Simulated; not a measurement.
{"material": "amorphous SiO₂/largely crystalline HfO₂ with an oxide layer of 75% Pr and 25% Sr", "family": "dipole layers between amorphous silica and largely crystalline hafnia", "design": {"dopant": "Sr", "codopant": "Pr", "share": 75}, "added_cations_1e14_per_cm2": {"Pr": 5.44, "Sr": 1.81}, "method": "Learned potentials made this structure. NEP89 quenched the two films, and PET-MAD relaxed them, and then, with every mass set to 25 u, melted the middle of the stack at 5000 K, held it at 3200 K for 4.5 ps, cooled it to 1400 K in 9 ps and then to 100 K, and relaxed it. r²SCAN in our DFT code at 500 eV (PAW, Γ point, dipole correction) then relaxed it for up to 12 steps, towards 0.12 eV/Å. Atoms tagged 0 stayed where the potentials put them, and those tagged 2 moved as one body. The undoped stacks' and crystalline oxides' values were calculated beforehand in our DFT code, with the same PAW files. A threshold shift is the vacuum step of a blank, which is the same stack with a layer of HfO₂, less this stack's. The learned potential is poor for open 4f shells, so it melted La in place of Pr, and only the DFT relaxation tells the two apart. There Pr is trivalent, with its 4f electrons held in the core, so their levels are left out of the gap.", "check_against_measurements": "This method missed its check: for six elements, differences between mean shifts were 0.32 V off, where 0.25 was allowed and predicting no change gives 0.44. That supports a large change's direction, and not its size. The other quantities are unchecked. No measured shift was compared for Pr. Measured with Sr alone, in other stacks: the most negative of five caps of unknown dose (Kirsch et al., Applied Physics Letters, 2008), whose shifts were 0.25 to 0.6 V in size (Sivasubramani et al., VLSI Symposium 2007).", "limits": "There is no silicon channel, gate metal or fixed charge, and the layer was put at the interface by hand. The potentials have no explicit long-range electrostatics. PET-MAD's energies favour large dipoles more than r²SCAN's do, so it probably exaggerates differences between layers. The slab's free faces can set its gap. The melt's height is fixed by an assumed volume for each oxide, which the added thickness mostly repeats.", "note": "This is one small glass. Its step scatters from glass to glass by 0.6 to 1.2 V, depending on the layer, so only the mean of many is a prediction. A state's shares are as our DFT code divides it among the atoms, and another division would give other shares.", "caution": "Some of these results are doubtful; see the notes after them.", "zero_of_the_shifts": "The blank only adds HfO₂ to HfO₂, which should shift nothing, yet its vacuum step lies 0.26 ± 0.05 V from that of the stack with no layer, for an unknown cause. So the zero of these shifts is unsure by about that much, and those from the blank were mostly more negative than the measured ones.", "threshold_shift_of_all_cells_V": {"mean": -0.801, "standard_error": 0.067, "cells": 128, "mean_from_the_stack_with_no_layer": -0.536}, "r2SCAN": {"vacuum_step_hafnia_less_silica_eV": -1.205, "slab_gap_eV": 3.692, "highest_filled_state_shares": {"Si": 0.0, "O": 0.94, "Hf": 0.0, "Sr": 0.01, "Pr": 0.04}, "lowest_empty_state_shares": {"Si": 0.0, "O": 0.39, "Hf": 0.61, "Sr": 0.0, "Pr": 0.0}, "threshold_shift_V": -0.661, "largest_force_left_eV_per_angstrom": 0.102, "dopants": {"Pr": {"effective_coordination_number": 5.55, "oxygen_bond_angstrom": 2.401, "share_of_its_oxygens_on_Si": 0.57, "share_of_its_oxygens_on_Hf": 0.39}, "Sr": {"effective_coordination_number": 6.01, "oxygen_bond_angstrom": 2.583, "share_of_its_oxygens_on_Si": 0.42, "share_of_its_oxygens_on_Hf": 0.5}}, "Si_O_Si_bridges": 41, "oxygens_on_one_Si": 14, "O_O_bonds": 0}, "structure_from_the_learned_potentials": {"cell_angstrom": [10.5, 10.5, 30.0], "elements": "Si O O O O Si O Si O O O O O O O O Si O O O O Si Si O Si Si Si Si O O O O O O O O O Si O O O Si Si O O O Si O Si Si Si Si O O Si O O O O O O O Si Si O O Si Si O Si O O O O O O O Hf O O O O O O Hf Hf Hf Hf Hf Hf Hf O O Hf Hf Hf Hf Hf Hf Hf Hf Hf Hf O O O O O Hf O O O Hf O O Hf O O O O O O O O O O O O O Hf O O Hf O O O O O Hf O O O O O Sr Pr Sr O O O Pr Pr O Pr Pr O O O Pr O O O O", "tags": "0000011001100101111111111000100010000001101111100111010010010100111111102211121211121211122221211111122122122111212211122212221222112222111221121111111111111111111", "positions_angstrom": [[9.438, 1.567, 7.604], [3.667, 6.087, 7.763], [10.252, 8.343, 5.983], [7.912, 2.169, 7.756], [0.241, 3.894, 8.885], [10.304, 9.071, 12.156], [6.269, 3.295, 11.664], [0.986, 3.529, 7.511], [6.335, 0.138, 7.518], [9.495, 2.831, 13.316], [6.107, 0.723, 11.891], [3.45, 8.221, 9.286], [4.907, 9.695, 5.626], [1.304, 2.091, 10.78], [9.073, 8.654, 8.482], [2.713, 6.295, 12.749], [1.549, 5.337, 12.248], [8.108, 0.521, 14.702], [1.094, 5.578, 10.705], [8.726, 4.022, 16.381], [4.106, 9.996, 13.148], [6.115, 7.407, 10.962], [8.005, 5.078, 17.344], [2.374, 3.875, 12.235], [10.251, 5.01, 9.964], [6.342, 1.71, 7.873], [2.511, 9.424, 8.696], [1.383, 8.343, 6.187], [6.508, 9.17, 13.568], [2.467, 2.821, 7.634], [5.47, 8.047, 7.567], [5.261, 2.635, 7.057], [5.982, 6.599, 12.321], [9.355, 0.16, 6.823], [1.267, 4.969, 6.837], [10.402, 2.577, 6.748], [9.43, 6.233, 9.223], [3.481, 10.419, 6.038], [10.253, 1.352, 8.998], [1.75, 10.237, 9.831], [5.338, 6.542, 9.796], [2.72, 5.62, 6.517], [3.341, 0.602, 14.058], [9.32, 4.398, 11.139], [5.923, 1.814, 9.436], [5.401, 8.846, 11.171], [2.501, 2.334, 11.784], [7.583, 8.795, 6.238], [6.082, 9.27, 6.703], [5.644, 2.005, 11.004], [5.549, 9.82, 12.439], [9.042, 7.684, 9.761], [2.229, 6.995, 5.753], [10.215, 0.092, 11.432], [9.071, 9.065, 6.894], [2.196, 9.582, 5.468], [9.026, 9.089, 13.179], [1.453, 8.596, 7.793], [3.56, 4.339, 5.85], [7.594, 7.709, 10.437], [3.37, 10.364, 7.678], [10.106, 8.065, 10.913], [4.518, 7.212, 8.575], [3.714, 2.834, 6.537], [7.913, 8.432, 15.577], [8.092, 5.03, 13.542], [7.928, 9.491, 14.335], [9.332, 4.353, 12.802], [2.258, 1.368, 13.062], [0.569, 0.77, 10.236], [3.987, 2.162, 11.194], [3.457, 1.497, 5.607], [0.337, 9.9, 22.506], [3.841, 2.127, 22.714], [7.59, 8.935, 18.508], [10.307, 9.466, 16.098], [4.247, 1.314, 19.563], [7.34, 0.654, 24.094], [5.786, 3.594, 20.841], [7.336, 9.9, 22.507], [2.495, 10.314, 15.146], [5.963, 6.184, 20.226], [2.165, 3.774, 20.883], [5.588, 7.061, 24.525], [5.698, 2.614, 18.943], [3.839, 0.653, 24.093], [9.066, 1.986, 19.342], [7.449, 9.879, 20.291], [4.087, 3.3, 15.865], [2.088, 8.492, 22.99], [9.089, 3.245, 23.01], [9.086, 4.619, 24.479], [2.089, 1.804, 24.53], [9.147, 8.409, 17.323], [5.588, 8.491, 22.99], [1.892, 7.346, 18.543], [0.155, 9.849, 20.349], [2.497, 2.515, 19.282], [7.558, 5.084, 20.546], [4.243, 5.172, 20.493], [3.585, 9.914, 20.214], [7.337, 5.911, 24.104], [3.838, 5.911, 24.104], [3.515, 6.662, 19.508], [9.087, 7.06, 24.525], [5.587, 9.865, 24.457], [1.751, 7.064, 16.658], [2.086, 4.619, 24.479], [5.589, 3.243, 23.011], [5.697, 2.745, 17.009], [9.019, 8.718, 20.892], [6.594, 5.747, 16.986], [0.338, 5.91, 24.103], [4.688, 7.537, 15.521], [3.836, 4.651, 22.525], [0.339, 0.654, 24.093], [0.377, 1.988, 15.993], [2.678, 2.438, 17.317], [0.258, 8.525, 18.733], [0.337, 4.652, 22.523], [5.588, 4.619, 24.478], [7.338, 4.653, 22.524], [1.988, 8.737, 20.856], [0.338, 2.129, 22.714], [9.091, 9.864, 24.458], [2.087, 7.06, 24.523], [1.807, 0.678, 19.911], [3.838, 7.375, 22.708], [0.337, 7.374, 22.706], [9.088, 8.49, 22.99], [9.264, 5.981, 20.457], [9.058, 3.426, 20.888], [2.09, 3.243, 23.01], [9.089, 1.803, 24.532], [7.338, 7.374, 22.707], [7.34, 2.129, 22.716], [4.049, 3.932, 18.959], [7.136, 1.226, 19.292], [0.239, 4.639, 20.386], [5.591, 1.804, 24.532], [2.089, 9.866, 24.458], [1.099, 5.524, 18.858], [9.134, 0.751, 20.868], [3.833, 9.899, 22.505], [5.4, 7.641, 18.052], [10.432, 0.883, 14.17], [7.342, 2.831, 14.711], [9.894, 0.365, 18.567], [7.689, 4.071, 18.735], [0.369, 3.018, 19.006], [2.63, 7.783, 14.659], [4.706, 4.713, 12.462], [0.248, 5.185, 13.203], [6.552, 6.579, 14.727], [1.358, 0.204, 17.183], [3.241, 9.118, 18.437], [2.594, 4.464, 15.402], [1.096, 8.978, 13.042], [0.697, 4.251, 16.546], [4.302, 1.771, 14.591], [9.051, 6.362, 17.466], [5.314, 4.375, 14.615], [5.526, 9.205, 20.602]]}, "structure_after_r2SCAN": {"cell_angstrom": [10.5, 10.5, 30.0], "elements": "Si O O O O Si O Si O O O O O O O O Si O O O O Si Si O Si Si Si Si O O O O O O O O O Si O O O Si Si O O O Si O Si Si Si Si O O Si O O O O O O O Si Si O O Si Si O Si O O O O O O O Hf O O O O O O Hf Hf Hf Hf Hf Hf Hf O O Hf Hf Hf Hf Hf Hf Hf Hf Hf Hf O O O O O Hf O O O Hf O O Hf O O O O O O O O O O O O O Hf O O Hf O O O O O Hf O O O O O Sr Pr Sr O O O Pr Pr O Pr Pr O O O Pr O O O O", "tags": "0000011001100101111111111000100010000001101111100111010010010100111111102211121211121211122221211111122122122111212211122212221222112222111221121111111111111111111", "positions_angstrom": [[9.438, 1.567, 7.604], [3.667, 6.087, 7.763], [10.252, 8.343, 5.983], [7.912, 2.169, 7.756], [0.241, 3.894, 8.885], [10.466, 9.187, 12.14], [6.443, 3.478, 11.503], [0.986, 3.529, 7.511], [6.335, 0.138, 7.518], [9.747, 3.037, 13.381], [6.331, 0.878, 11.853], [3.45, 8.221, 9.286], [4.907, 9.695, 5.626], [1.492, 2.178, 10.641], [9.073, 8.654, 8.482], [2.933, 6.449, 12.587], [1.737, 5.515, 12.122], [8.277, 0.766, 14.607], [1.216, 5.677, 10.584], [9.114, 4.299, 16.432], [4.356, 10.27, 13.178], [6.148, 7.51, 10.96], [8.422, 5.482, 17.27], [2.508, 4.018, 12.151], [10.334, 5.061, 9.945], [6.342, 1.71, 7.873], [2.511, 9.424, 8.696], [1.383, 8.343, 6.187], [6.751, 9.319, 13.509], [2.467, 2.821, 7.634], [5.47, 8.047, 7.567], [5.261, 2.635, 7.057], [6.039, 6.718, 12.332], [9.355, 0.16, 6.823], [1.267, 4.969, 6.837], [10.402, 2.577, 6.748], [9.43, 6.233, 9.223], [3.481, 10.419, 6.038], [10.253, 1.352, 8.998], [1.774, 10.26, 9.821], [5.362, 6.612, 9.819], [2.72, 5.62, 6.517], [3.5, 0.867, 14.018], [9.487, 4.48, 11.183], [5.924, 1.817, 9.417], [5.489, 8.979, 11.188], [2.629, 2.474, 11.706], [7.583, 8.795, 6.238], [6.082, 9.27, 6.703], [5.804, 2.142, 10.976], [5.755, 9.991, 12.416], [9.088, 7.705, 9.775], [2.229, 6.995, 5.753], [10.353, 0.24, 11.479], [9.071, 9.065, 6.894], [2.196, 9.582, 5.468], [9.263, 9.232, 13.249], [1.453, 8.596, 7.793], [3.56, 4.339, 5.85], [7.644, 7.751, 10.461], [3.37, 10.364, 7.678], [10.147, 8.181, 10.906], [4.518, 7.212, 8.575], [3.714, 2.834, 6.537], [8.142, 8.705, 15.615], [8.357, 5.251, 13.574], [8.131, 9.718, 14.331], [9.572, 4.535, 12.832], [2.374, 1.505, 12.979], [0.658, 0.863, 10.217], [4.158, 2.311, 11.244], [3.457, 1.497, 5.607], [0.828, 10.692, 22.453], [4.332, 2.918, 22.661], [8.11, 9.49, 18.468], [10.48, 10.045, 16.092], [4.729, 1.986, 19.572], [7.831, 1.446, 24.042], [6.238, 4.299, 20.792], [7.827, 10.692, 22.455], [2.675, 10.508, 15.066], [6.428, 6.836, 20.067], [2.66, 4.503, 20.825], [6.079, 7.853, 24.473], [6.167, 3.25, 18.889], [4.33, 1.444, 24.04], [9.506, 2.68, 19.332], [7.922, 10.522, 20.214], [4.358, 3.72, 15.832], [2.579, 9.283, 22.938], [9.58, 4.036, 22.957], [9.578, 5.41, 24.427], [2.581, 2.596, 24.477], [9.573, 8.803, 17.278], [6.08, 9.283, 22.937], [2.343, 8.039, 18.483], [0.627, 10.572, 20.296], [2.951, 3.157, 19.28], [8.004, 5.76, 20.468], [4.692, 5.839, 20.375], [4.083, 10.582, 20.153], [7.829, 6.702, 24.052], [4.329, 6.703, 24.051], [4.023, 7.322, 19.338], [9.579, 7.852, 24.473], [6.078, 10.657, 24.404], [1.989, 7.914, 16.615], [2.577, 5.41, 24.426], [6.08, 4.035, 22.958], [5.994, 3.182, 16.953], [9.512, 9.43, 20.856], [7.018, 6.118, 16.856], [0.829, 6.702, 24.05], [4.973, 7.84, 15.449], [4.327, 5.443, 22.472], [0.83, 1.446, 24.041], [0.885, 2.358, 15.819], [2.993, 2.937, 17.321], [0.675, 9.208, 18.689], [0.828, 5.444, 22.471], [6.079, 5.411, 24.426], [7.83, 5.444, 22.471], [2.47, 9.432, 20.8], [0.83, 2.921, 22.662], [9.582, 10.655, 24.406], [2.578, 7.852, 24.471], [2.313, 1.34, 19.892], [4.33, 8.166, 22.656], [0.828, 8.166, 22.654], [9.58, 9.282, 22.938], [9.697, 6.678, 20.344], [9.537, 4.149, 20.847], [2.581, 4.035, 22.957], [9.58, 2.595, 24.479], [7.829, 8.166, 22.655], [7.831, 2.92, 22.663], [4.501, 4.552, 18.862], [7.6, 1.838, 19.215], [0.704, 5.378, 20.323], [6.082, 2.595, 24.48], [2.58, 10.657, 24.406], [1.59, 6.239, 18.826], [9.592, 1.454, 20.839], [4.325, 10.691, 22.453], [5.856, 8.204, 17.787], [10.651, 1.042, 14.161], [7.649, 3.115, 14.811], [10.464, 1.145, 18.573], [8.072, 4.598, 18.718], [0.822, 3.746, 18.968], [2.928, 7.979, 14.534], [4.846, 4.795, 12.433], [0.476, 5.416, 13.134], [6.829, 6.838, 14.604], [1.799, 0.663, 17.14], [3.716, 9.82, 18.367], [2.976, 5.05, 15.439], [1.306, 9.062, 12.948], [1.033, 4.506, 16.529], [4.327, 2.132, 14.578], [9.5, 6.719, 17.386], [5.624, 4.637, 14.534], [6.02, 9.883, 20.604]]}, "notes_on_the_results": {"known_limit": "Where our DFT code holds a lanthanide's 4f shell in the core, it uses pslibrary's PAW files with an added f projector. That projector was set by agreement with VASP, so a repeat in VASP isn't wholly independent. "}, "run_times": ["melt and quench of 2 cells with the learned potential PET-MAD, 64 runs (163 atoms): 2,326 to 5,967 s each on 4 vCPUs (AMD EPYC, Intel Xeon).", "r²SCAN relaxation in our DFT code, 128 runs (163 atoms): 181 to 1,067 s each on 16 vCPUs (AMD EPYC, Intel Xeon).", "HSE06 single point in our DFT code, 4 runs (163 atoms): 485 to 1,467 s each on 16 vCPUs (AMD EPYC, Intel Xeon)."]}